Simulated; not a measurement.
{"formula": "ZnSc4N3", "space_group": "P6_3/mmc", "property": "electric field gradients and quadrupole couplings", "method": {"name": "r²SCAN", "program": "dft", "known_error": "In our tests on 74 crystals, none a known magnet or with a U, 83 quadrupole couplings lay typically 10% from the measured ones, but small ones can be far off, and in four salts with nearly degenerate d orbitals Fe's Mössbauer splittings were mostly 1.6 to 3 times too large."}, "notes": ["The gradients are for atoms at rest. Vzz is the tensor's principal value of largest size. A coupling is the size of eQVzz/h, for the isotope's tabulated quadrupole moment Q (Stone, IAEA, INDC(NDS)-0833, 2021). A site's number counts its element's sites in the structure's order.", "The gradients are those of the magnetic state, whose order, uneven filling of the orbitals or slight distortion can give a site a gradient or an asymmetry that the structure's symmetry forbids. Where it makes a site's atoms differ, the largest is given. An NQR line leaves out the hyperfine field of that order, which would split it."], "caution": "Some of these results are doubtful; see the notes after them.", "values": {"sites": {"Zn": {"Vzz_1e21_V_per_m2": -10.9, "asymmetry": 0.0, "isotope": "67Zn", "quadrupole_coupling_size_MHz": 32.2, "highest_NQR_line_MHz": 9.65}, "Sc1": {"Vzz_1e21_V_per_m2": 0.54, "asymmetry": 0.0, "Vzz_axis": "along c", "isotope": "45Sc", "quadrupole_coupling_size_MHz": 2.85, "highest_NQR_line_MHz": 0.611}, "Sc2": {"Vzz_1e21_V_per_m2": -0.07, "asymmetry": 0.0, "Vzz_axis": "along c", "isotope": "45Sc", "quadrupole_coupling_size_MHz": 0.362, "highest_NQR_line_MHz": 0.077}, "N1": {"Vzz_1e21_V_per_m2": 0.32, "asymmetry": 0.0, "isotope": "14N", "quadrupole_coupling_size_MHz": 0.156, "highest_NQR_line_MHz": 0.117}, "N2": {"Vzz_1e21_V_per_m2": 0.26, "asymmetry": 0.0, "isotope": "14N", "quadrupole_coupling_size_MHz": 0.129, "highest_NQR_line_MHz": 0.097}}}, "structure": {"cell": {"a": 3.19, "c": 24.659}, "sites": [["Zn", "2c", "1/3", "2/3", 0.25], ["Sc", "4e", 0, 0, 0.1547], ["Sc", "4f", "1/3", "2/3", 0.0514], ["N", "2a", 0, 0, 0], ["N", "4f", "1/3", "2/3", 0.6071]], "relaxed_in": "r²SCAN", "starting_structure": "a calculated one from the Open Quantum Materials Database"}, "ground_state": {"method": "r²SCAN", "program": "dft", "energy_above_hull_meV_per_atom": 68, "magnetic_order": "ferromagnetic", "kind_of_order_is_decided_in_this_method": false}, "notes_on_the_results": {"notes": ["At Sc1, a coarser mesh of k-points changes the gradient by 6%.", "At Zn, N1 and N2, a coarser mesh of k-points may change the gradient by up to a quarter, or by 0.04 × 10²¹ V/m² where it is small.", "The remaining notes are on the crystal's structure and ground state.", "DFT often gives a metal weak moments that the real one lacks, so this one's may not be real."]}, "run_times": {"this_property": ["r²SCAN single point with electric field gradients, 2 runs (16 atoms, spin-polarised): 24 s (512 k-points) and 31 s (1,200 k-points) on 16 vCPUs (AMD EPYC)."]}}